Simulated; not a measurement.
{"film": "Rh", "face": "Rh(111)", "precursor": "[RhCl(CO)2]2", "co_reactants": ["N2H4"], "about": "A calculated cycle of thermal atomic layer deposition (ALD), in growth on one face of the film itself, so it says nothing of nucleation on another material. Its values are calculated, and use a measurement only where they say so. The precursor and the process may never have been tried, and volatility wasn't calculated. * marks an adsorbed species, (g) a gas and (s) a solid. Formulas show which atoms are joined, and no multiple bonds.", "caveat": "In rev-vdW-DF2's tests of this slab with Cl, CO and an adatom, a finer k-mesh than the energies' moved an energy of adsorption by up to 0.01 eV (0.6%), a wider cell (where the site was the same) by 0.04 eV (2.1%), and more held layers by 0.06 eV (3.0%), where the percentages are of those energies' mean size. The clean slab has no moment in rev-vdW-DF2, but r²SCAN+rVV10 has a magnetic state that is 3 meV an atom lower, which isn't used.", "series": ["Thermal ALD on Rh(111) with N2H4, in which the metal's precursor changes", "Thermal ALD on Rh(111) from [RhCl(CO)2]2, in which the co-reactant changes", "Thermal ALD from [RhCl(CO)2]2 and N2H4, in which the film or its face changes"], "conditions": "[RhCl(CO)2]2 at 10 Pa for 2 s, then N2H4 at 100 Pa for 10 s, each followed by 5 s in vacuum. Single RhCl(CO)2 units are in equilibrium with larger molecules, which are taken to land as such units with no barrier.", "method": {"slab": "The slab was cut from the crystal at rev-vdW-DF2's lattice (a = 3.811 Å), and is 6.6 Å thick, with its lowest 50% of atoms held.", "dft": "Plane-wave PAW DFT in our DFT code. Each adsorbed fragment and each step was calculated alone on a slab about 11 to 14 Å wide. Learned potentials proposed poses and paths, and rev-vdW-DF2 gave the structures and the adsorbates' harmonic vibrations. r²SCAN+rVV10, optB88-vdW and RPBE are single points on those. optB88-vdW is close kin to rev-vdW-DF2, so their agreement shows little. RPBE has no dispersion, and can leave a molecule unbound on those structures, which acts as a false barrier to its landing, so its kinetics means little for bulky precursors.", "network": "The steps were listed by rule: the loss of each ligand, the scissions of small fragments, chosen transfers of H and of ligands, and the ways to volatile products. A step outside that list may be faster. A metal complex or silane that any of our cycles doses is taken only in the pose in which it lands, even where a step makes it on the face. Some have a form that is lower by 0.2 to about 2 eV, so such a step can be far too slow. No step here joins C* to C2*, which can matter. ", "rates": "Harmonic transition-state theory, on the adsorbates' own modes less a saddle's lowest, with those under 50 cm⁻¹ raised to that, and ideal gases with their full entropy. There's no tunnelling, and equivalent paths count once. Diffusion and a molecule's landing in its adsorbed state are assumed to have no barrier. An atom joins or leaves a solid, with no barrier, as a bare adatom. On a flat face a lone one usually lies well above the solid, so the last ligand may leave more easily at a real step or island. A metal atom can also do so with one of the face's O, as at a kink, and in a further run with one halogen. Either can give etching, which may or may not be real. Where DFT's layers of a compound film's own elements, or of Al or Zn, gather into islands, atoms also pass straight between those and the solids, which can speed etching as well as growth, though a step's values are a lone adatom's. Other atoms first have to leave theirs.", "simulation": "Our own mean-field rate equations, with 15 sites a nm² and nothing fitted to measurements, ran from the clean face for up to 100 cycles. Residues can go on building up for thousands, so even a growth that isn't marked as still changing may later fall, or stop. By-products never return, one with a metal, Si or B but no C or H leaves no faster than its vapour pressure in that functional allows (where it isn't also a reactant, and the calculated solids and 100 Pa of O2 can make it up; RPBE's is often many powers of ten above the others', and can give false etching), and the face keeps its structure. In a cycle, residues stay on top and block the face, and a solid that their chemical potentials favour is only noted. The precursor was also run by itself, on the steps that all its cycles on this face share, and once more with its metal's carbides, nitrides, oxides and phosphides free to grow and one atomic layer of the film within reach. Any carbon of its own can also become graphite, with no barrier, in a third such run, and in no other. In those three its own O, and its N except on a nitride, are crowded as its other fragments are. No other solid has a surface of its own, so the model can miss the growth of an oxide that ends a real window. The cycles ended sooner only where they repeated exactly, or were very slow to integrate. Any others are marked as still changing if their deposit varied by over 5% plus 0.005 atoms a nm² in the last 30, unless they swing. A swing's mean can depend on the time steps. Bare foreign adatoms that are under 1e-20 a site name no solid, unless the face also holds islands of them, or bare carbon chains. A gas whose solids weren't calculated is assumed to have another halide's vapour pressure: RhCl3 takes RhI3's. In rev-vdW-DF2 at 300 °C, 37 pairs of one metal's like chlorides, bromides and iodides, of which at least one was under 100 Pa, differed by a mean 0.8 powers of ten (6% of the free energy of vaporisation), and Mo's and Rh's fluorides by up to 4.", "crowding": "A fragment's binding weakens as in DFT's layers of it, or of one with the same two or more atoms other than H, and steeply beyond the densest, which a small cell can make too sharp for a large ligand. Any other, and NH3, is raised by the layer's spreading pressure times its van der Waals footprint, and if it's volatile by at most its binding. Any attraction in DFT's layers is left out, unless single atoms gather into islands. A gas with a calculated vapour pressure counts as volatile above 1e-4 Pa, a sharp switch that can itself start or stop the growth. Only this cycle's own layers lend their curves, so another cycle on this face may crowd the same fragment differently. A molecule that may lie on top of the layer takes almost no room, so one that evaporates slowly can pile up past a layer. A metal complex's saddle is raised as its reactants are, and any other by the mean of its two sides. There are no hydrogen bonds between unlike species, so NH3 and H2O are hindered too much. In 5678 of our rev-vdW-DF2 calculations of a fragment or a saddle in a layer of another, made after this rule was chosen, the mean rise was 0.52 eV, and 0.80 eV by this rule, whose mean error was 0.50 eV (77% of the rises' mean size). 40% of those layers were of O, CO, Cl or F, and 75% on pure metals. A full layer can jam, since a step's products need their whole size in it, which can give a false lack of growth. Growth can be very sensitive to those sizes: making one residue 7% smaller cut one cycle's a hundredfold, and giving fragments that differ only in H their own sizes, in place of one, moved some onsets by over 200 K, in several functionals alike. The model also assumes that H crowds only H, that bare metal atoms crowd only each other, that a co-reactant's own O, N, halogen, Si, B, Al or Zn species crowd only each other (but for O beside a halide or oxide precursor), and that all the rest crowd each other. In DFT's layers those groups do crowd each other. The assumption stands in for a real layer's defects and for reactions on top of it, so the groups' amounts can add up to more than a real face holds. One further run has a single group."}, "checks_against_measurements": ["This model missed our pass mark against published processes (70% of each outcome right, and temperatures within 50 K, better than guessing their median and 75% in order). So did an earlier version, whose cases guided its changes. It ran at its own doses, on flat faces, and is fitted to no case, but wasn't built blind to any. Growth counted, self-limited or not, at any temperature that the paper tried, unless one foreign solid stayed favoured. The figures are rev-vdW-DF2's. Its new cases are too few for a pass. Of 6 processes that grew the metal, it grew it in 3, but all of those are just old cases with one more dose. In 6 that grew an oxide or a nitride, it grew no metal, but nothing else either. For 7 precursors, its temperatures of decomposition were a mean 219 K from the published ones (42% of the absolute temperature; +162 K with its sign), or 120 K (23%; +40 K) if their carbon can become graphite, against 85 K for guessing their median. Many of the published ones are only upper bounds, and one is disputed. On the old cases, which are no test of the changes, it grew the metal in 19 of the 24 that did (RPBE in 4, and rev-vdW-DF2 in 2 if every adsorbate crowds every other), and wrongly in 3 of the 11 that didn't. It was off by 78 K (16%; +58 K) in 18 lowest reported temperatures of growth, against 47 K for guessing, and by 267 K (50%; +255 K) in 8 of decomposition, or 126 K (24%; +37 K) with graphite, against 86 K. Temperatures outside 50 to 650 °C count as those ends, and without graphite 9 of the 15 precursors didn't decompose below 650 °C. Most of the processes that grew the metal burn the ligands of Ru, Rh or Ir, and none confirms the model's growth from a chloride, or of a silicide or an aluminide.", "Against the tabulated enthalpies of 26 whole reactions of 12 precursors (halides, carbonyls and RuO₄), for each molecule of precursor, the mean absolute error was 1.57 eV (47% of the mean size) in rev-vdW-DF2, 1.59 (47%) in r²SCAN+rVV10, 1.94 (57%) in optB88-vdW and 1.76 (52%) in RPBE. Every one was too far uphill in every method, so the methods' spread doesn't show this error. VASP repeated three of them in all but RPBE, and was a further 0.05 to 0.36 eV uphill (2% to 13% of the error). In rev-vdW-DF2, 93 differences between them of over 0.3 eV (5.1 on average) were 15% off, and 95% had the right sign. So rev-vdW-DF2 missed our pass mark (0.5 eV and 15%). For 3 that burn two precursors' ligands, the mean absolute error was 5.53 eV (8.9% of the mean size) in rev-vdW-DF2, 4.46 (7.1%) in r²SCAN+rVV10, 5.67 (9.1%) in optB88-vdW and 4.88 (7.8%) in RPBE. So rev-vdW-DF2 missed our pass mark (the same).", "Against 15 barriers of small molecules on Ru, Rh, Ir and NiAl, derived from measurements (three are those of functionals that match molecular beams, one of them RPBE), the mean absolute error was 0.41 eV (46% of the mean size) in rev-vdW-DF2, 0.50 (55%) in r²SCAN+rVV10, 0.35 (39%) in optB88-vdW and 0.16 (18%) in RPBE. On average rev-vdW-DF2 put the 7 from the gas 0.56 eV (77%) too low, the 5 splittings on the surface 0.29 eV (31%) too low and the 3 recombinations 0.28 eV (22%) too high. In rev-vdW-DF2, 29 differences between them of over 0.2 eV (0.87 on average) were 58% off, and 86% had the right sign. So rev-vdW-DF2 missed our pass mark (0.2 eV and 25%, with differences under 50% off and 85% right in sign). RPBE met it. Trends between faces are barely tested. No measured case had a halogen, a precursor or a large ligand, or was on Mo or a silicide.", "Against 9 binding energies of H, O and small molecules on Ru, Rh and Ir, derived from measurements, the mean absolute error was 0.33 eV (29% of the mean size) in rev-vdW-DF2, 0.49 (43%) in r²SCAN+rVV10, 0.33 (29%) in optB88-vdW and 0.29 (25%) in RPBE. In rev-vdW-DF2, all of them were too strong. RPBE's error is mostly that of NH₃ and two alkanes, which it binds too weakly or not at all. In rev-vdW-DF2, 7 differences between them of over 0.2 eV (0.61 on average) were 25% off, and 100% had the right sign. So rev-vdW-DF2 missed our pass mark (0.2 eV and 25%, with differences under 50% off and 85% right in sign). Trends between faces are barely tested. No measured case had a halogen, a precursor or a large ligand, or was on Mo or a compound."], "this_network": {"fragments": 57, "steps": {"with a saddle": 89, "with no saddle on their lowest proposed path": 3, "with an estimated top": 2, "dropped, since a fragment of theirs falls apart by itself": 1, "left out for want of a value": 1}, "layers": 17, "left_out": ["NH3* + Cl* → NH2* + HCl*"]}, "how_steps_are_given": "Each functional's list is the reaction energy and the barrier (electronic, in eV), and log10 of the rate constant per second at 200, 300 and 400 °C. All are for the bare face, and count from reactants that lie apart, so crowding changes them. A rate is the constant times each reactant's coverage, and a landing's is for one site at its dose's pressure. The bonds and the prefactor are rev-vdW-DF2's, and the prefactor goes with the electronic barrier at 300 °C. The lists of fastest steps rank only scissions, chosen transfers and desorption, and not additions or most other reverse steps, which may be faster.", "cycle": {"simulation": "rev-vdW-DF2's at 225 °C", "outcome": "self-limited growth", "its last cycle's balance for each Rh atom, to two figures, without traces but with side reactions, which an endless supply of gas can make huge": "0.47 [RhCl(CO)2]2(g) + 0.061 RhCl(CO)2(g) + 6.5 N2H4(g) → Rh(s) + 3.6 NHNH(g) + 2 CO(g) + 8.9 H2(g) + 2.9 N2(g) + 0.98 HCl(g)", "route": "One closed route along that cycle's net flows, for one unit of Rh. Others run beside it, so its net reaction needn't be the balance.", "net": {"reaction": "1/2 [RhCl(CO)2]2(g) + 1/4 N2H4(g) → Rh(s) + 2 CO(g) + 1/4 N2(g) + HCl(g)", "electronic energy, and free energy at 200, 300 and 400 °C with each gas at 1 bar, in eV": {"rev-vdW-DF2": [1.61, -0.27, -0.62, -0.95], "r²SCAN+rVV10": [1.8, -0.09, -0.43, -0.77], "optB88-vdW": [1.6, -0.28, -0.62, -0.96], "RPBE": [1.6, -0.28, -0.62, -0.96]}, "agreement": "The functionals agree on the sign at 300 °C, where they differ by up to 0.19 eV, or 33% of its mean size.", "by_other_methods": {"about": "Enthalpy at 298 K, partly from measurement. The gases and the solid's free atoms are in each method, in Gaussians, with rev-vdW-DF2's vibrations. The atoms condense by their elements' measured enthalpies of sublimation (CRC Handbook, 2000), and a compound forms from its elements in rev-vdW-DF2. It has no spin–orbit coupling, whose lowering of a heavy atom would put deposition further downhill. No rate or simulation uses it. Against the tabulated enthalpies of 12 reductions of gaseous halides and oxides by H₂, the mean absolute error was 0.46 eV (20% of the mean size) in ωB97M-V, 0.55 (23%) in ωB97M(2) and 0.35 (15%) in CCSD(T). So ωB97M-V missed our pass mark (0.5 eV and 15%). On the 26 reactions by which the slabs' methods were checked, the mean absolute error was 0.72 eV (21% of the mean size) in ωB97M-V, 0.85 (25%) in ωB97M(2) and 0.32 (9.4%) in CCSD(T). On the 3 that burn ligands, the mean absolute error was 1.68 eV (2.7% of the mean size) in ωB97M-V, 1.68 (2.7%) in ωB97M(2) and 0.32 (2.1%) in CCSD(T) (on the 1 that gave a value). No scored case had Rh or Ir.", "enthalpy_at_25_°C_eV": {"ωB97M-V": 0.37, "ωB97M(2)": 0.92}}}, "doses": [{"dose": "[RhCl(CO)2]2", "sum": "1/2 [RhCl(CO)2]2(g) + 2 Cl* → RhCl3* + 2 CO(g)", "steps": [{"step": "[RhCl(CO)2]2(g) → 2 RhCl(CO)2*", "times": "1/2", "rev-vdW-DF2": [-4.76, 0.0, 3.6, 3.6, 3.5], "r²SCAN+rVV10": [-5.65, 0.0, 3.6, 3.6, 3.5], "optB88-vdW": [-4.65, 0.0, 3.6, 3.6, 3.5], "RPBE": [-2.03, 0.0, 3.6, 3.5, 2.6]}, {"step": "RhCl(CO)2* → RhCl(CO)* + CO*", "rev-vdW-DF2": [-0.39, 0.29, 10.1, 10.6, 11.0], "r²SCAN+rVV10": [-0.37, 0.31, 9.8, 10.4, 10.8], "optB88-vdW": [-0.37, 0.27, 10.2, 10.7, 11.1], "RPBE": [-0.46, 0.26, 10.4, 10.9, 11.2], "bonds_at_the_saddle": "Rh–C 2.51 Å", "log10_prefactor": 13.1}, {"step": "RhCl(CO)* → RhCl* + CO*", "rev-vdW-DF2": [0.47, 0.49, 7.5, 8.4, 9.0], "r²SCAN+rVV10": [0.51, 0.51, 7.3, 8.2, 8.9], "optB88-vdW": [0.5, 0.53, 7.1, 8.1, 8.7], "RPBE": [0.54, 0.63, 6.1, 7.2, 8.0], "bonds_at_the_saddle": "Rh–O 2.75 Å", "log10_prefactor": 12.7}, {"step": "RhCl* + Cl* → RhCl2*", "rev-vdW-DF2": [-0.17, 0.15, 11.1, 11.4, 11.6], "r²SCAN+rVV10": [-0.16, 0.16, 11.0, 11.3, 11.5], "optB88-vdW": [-0.18, 0.13, 11.3, 11.6, 11.7], "RPBE": [-0.17, 0.12, 11.5, 11.7, 11.8], "bonds_at_the_saddle": "Rh–Cl 3.07 Å", "log10_prefactor": 12.7}, {"step": "RhCl2* + Cl* → RhCl3*, with no saddle by assumption", "note": "Many starts of RhCl3* fell apart as they relaxed on the learned potential PET-MAD, so the simulation lets it split and rejoin with no saddle, beside any path that has one. DFT didn't test that.", "reaction_energy_eV": {"rev-vdW-DF2": 0.32, "r²SCAN+rVV10": 0.42, "optB88-vdW": 0.25, "RPBE": 0.26}}, {"step": "CO* → CO(g)", "times": "2", "rev-vdW-DF2": [2.1, 2.1, -5.7, -1.9, 0.7], "r²SCAN+rVV10": [2.3, 2.3, -7.8, -3.7, -0.8], "optB88-vdW": [2.0, 2.0, -4.6, -1.0, 1.5], "RPBE": [1.58, 1.58, -0.2, 2.7, 4.6], "log10_prefactor": 16.6}]}, {"dose": "N2H4", "sum": "RhCl3* + 1/4 N2H4(g) → Rh(s) + 1/4 N2(g) + HCl(g) + 2 Cl*", "steps": [{"step": "RhCl3* → RhCl2* + Cl*, with no saddle by assumption", "note": "Many starts of RhCl3* fell apart as they relaxed on the learned potential PET-MAD, so the simulation lets it split and rejoin with no saddle, beside any path that has one. DFT didn't test that.", "reaction_energy_eV": {"rev-vdW-DF2": -0.32, "r²SCAN+rVV10": -0.42, "optB88-vdW": -0.25, "RPBE": -0.26}}, {"step": "N2H4(g) → N2H4*", "times": "1/4", "rev-vdW-DF2": [-1.56, 0.0, 5.2, 5.1, 5.1], "r²SCAN+rVV10": [-1.76, 0.0, 5.2, 5.1, 5.1], "optB88-vdW": [-1.52, 0.0, 5.2, 5.1, 5.1], "RPBE": [-0.6, 0.0, 5.2, 5.1, 5.1]}, {"step": "RhCl2* → RhCl* + Cl*", "rev-vdW-DF2": [0.17, 0.32, 9.2, 9.8, 10.2], "r²SCAN+rVV10": [0.16, 0.32, 9.2, 9.8, 10.2], "optB88-vdW": [0.18, 0.31, 9.3, 9.9, 10.3], "RPBE": [0.17, 0.29, 9.5, 10.1, 10.5], "bonds_at_the_saddle": "Rh–Cl 3.07 Å", "log10_prefactor": 12.6}, {"step": "N2H4* → NH2NH* + H*", "times": "1/4", "rev-vdW-DF2": [-0.4, 0.83, 5.9, 7.1, 8.0], "r²SCAN+rVV10": [-0.5, 0.88, 5.4, 6.7, 7.6], "optB88-vdW": [-0.35, 0.86, 5.7, 6.9, 7.8], "RPBE": [-0.28, 0.88, 5.5, 6.7, 7.6], "bonds_at_the_saddle": "N–H 1.57 Å", "log10_prefactor": 14.4}, {"step": "NH2NH* → NHNH* + H*", "times": "1/4", "rev-vdW-DF2": [0.27, 1.06, 4.4, 6.0, 7.1], "r²SCAN+rVV10": [0.26, 1.15, 3.5, 5.2, 6.5], "optB88-vdW": [0.3, 1.1, 4.0, 5.7, 6.8], "RPBE": [0.29, 1.11, 3.9, 5.6, 6.7], "bonds_at_the_saddle": "N–H 1.54 Å", "log10_prefactor": 15.3}, {"step": "NHNH* → NHN* + H*", "times": "1/4", "rev-vdW-DF2": [-0.17, 0.86, 5.8, 7.1, 8.0], "r²SCAN+rVV10": [-0.21, 0.88, 5.5, 6.9, 7.8], "optB88-vdW": [-0.17, 0.89, 5.5, 6.8, 7.8], "RPBE": [-0.27, 0.89, 5.5, 6.8, 7.8], "bonds_at_the_saddle": "N–H 1.46 Å", "log10_prefactor": 14.6}, {"step": "RhCl* → Rh* + Cl*", "rev-vdW-DF2": [-0.02, 0.23, 10.1, 10.5, 10.8], "r²SCAN+rVV10": [-0.03, 0.24, 10.0, 10.4, 10.8], "optB88-vdW": [0.03, 0.26, 9.7, 10.2, 10.6], "RPBE": [0.07, 0.32, 9.2, 9.7, 10.2], "bonds_at_the_saddle": "Rh–Cl 2.86 Å", "log10_prefactor": 12.5}, {"step": "NHN* → N2* + H*", "times": "1/4", "rev-vdW-DF2": [-1.06, 0.67, 7.1, 8.3, 9.2], "r²SCAN+rVV10": [-1.15, 0.78, 5.9, 7.4, 8.3], "optB88-vdW": [-1.07, 0.66, 7.2, 8.4, 9.2], "RPBE": [-1.24, 0.5, 8.9, 9.8, 10.4], "bonds_at_the_saddle": "N–H 1.05 Å", "log10_prefactor": 14.2}, {"step": "N2* → N2(g)", "times": "1/4", "rev-vdW-DF2": [0.64, 0.64, 9.1, 10.1, 10.8], "r²SCAN+rVV10": [0.76, 0.76, 7.8, 9.0, 9.9], "optB88-vdW": [0.63, 0.63, 9.2, 10.2, 10.9], "RPBE": [0.21, 0.21, 13.0, 13.1, 13.1], "log10_prefactor": 15.7}, {"step": "Cl* + H* → HCl*", "note": "Its lowest proposed path had no saddle. Any further barrier is the height of a pose on that path over the lowest one.", "rev-vdW-DF2": [1.52, 1.52, -1.4, 1.6, 3.7], "r²SCAN+rVV10": [1.73, 1.73, -3.7, -0.3, 2.1], "optB88-vdW": [1.43, 1.44, -0.5, 2.4, 4.4], "RPBE": [1.29, 1.29, 1.1, 3.7, 5.5], "log10_prefactor": 15.0}, {"step": "HCl* → HCl(g)", "rev-vdW-DF2": [0.33, 0.33, 10.6, 11.1, 11.4], "r²SCAN+rVV10": [0.44, 0.44, 9.4, 10.0, 10.5], "optB88-vdW": [0.34, 0.34, 10.5, 10.9, 11.3], "RPBE": [-0.16, 0.0, 13.0, 13.1, 13.1], "log10_prefactor": 13.9}, {"step": "Rh* → Rh(s)", "reaction_energy_eV": {"rev-vdW-DF2": -1.55, "r²SCAN+rVV10": -1.62, "optB88-vdW": -1.47, "RPBE": -1.36}}]}]}, "competing_reactions": {"fastest_steps_of_each_reactant_and_ligand": {"RhCl(CO)2*": [{"step": "RhCl(CO)2* → RhCl(CO)* + CO*", "values": "as above"}, {"step": "RhCl(CO)2* → Rh(CO)2* + Cl*", "rev-vdW-DF2": [-0.25, 0.23, 10.1, 10.5, 10.8], "r²SCAN+rVV10": [-0.31, 0.25, 9.9, 10.3, 10.7], "optB88-vdW": [-0.15, 0.24, 10.1, 10.5, 10.8], "RPBE": [-0.09, 0.19, 10.5, 10.9, 11.1], "bonds_at_the_saddle": "Rh–Cl 3.29 Å", "log10_prefactor": 12.6}, {"step": "RhCl(CO)2* + H* → Rh(CO)2* + HCl*", "note": "Its lowest proposed path only rose, with no saddle, so the barrier is a lower bound for that path.", "rev-vdW-DF2": [1.27, 0.7], "r²SCAN+rVV10": [1.42, 1.99, -5.5, -1.8, 0.8], "optB88-vdW": [1.28, 1.62, -1.6, 1.5, 3.6], "RPBE": [1.2, 1.36, 1.2, 3.8, 5.5], "log10_prefactor": 15.7}, {"step": "RhCl(CO)2* → RhCl(CO)2(g)", "rev-vdW-DF2": [3.58, 3.58, -19.3, -12.8, -8.3], "r²SCAN+rVV10": [4.14, 4.14, -25.3, -17.7, -12.5], "optB88-vdW": [3.53, 3.53, -18.9, -12.4, -8.0], "RPBE": [1.92, 1.92, -1.7, 1.7, 4.1], "log10_prefactor": 18.6}], "N2H4*": [{"step": "N2H4* → 2 NH2*", "rev-vdW-DF2": [-1.3, 0.39, 9.8, 10.4, 10.8], "r²SCAN+rVV10": [-1.44, 0.49, 8.8, 9.5, 10.1], "optB88-vdW": [-1.33, 0.33, 10.4, 10.9, 11.2], "RPBE": [-1.26, 0.33, 10.4, 10.9, 11.2], "bonds_at_the_saddle": "N–N 2.05 Å", "log10_prefactor": 13.8}, {"step": "N2H4* → NH2NH* + H*", "values": "as above"}, {"step": "N2H4* → N2H4(g)", "rev-vdW-DF2": [1.56, 1.56, 1.1, 3.8, 5.7], "r²SCAN+rVV10": [1.76, 1.76, -1.0, 2.1, 4.2], "optB88-vdW": [1.52, 1.52, 1.6, 4.2, 6.0], "RPBE": [0.6, 0.6, 11.4, 12.3, 12.9], "log10_prefactor": 17.6}], "CO*": [{"step": "CO* → CO(g)", "values": "as above"}, {"step": "CO* → C* + O*", "rev-vdW-DF2": [0.96, 2.8, -16.9, -11.8, -8.2], "r²SCAN+rVV10": [0.79, 2.83, -17.2, -12.1, -8.4], "optB88-vdW": [1.0, 2.84, -17.4, -12.2, -8.5], "RPBE": [1.24, 3.04, -19.5, -13.9, -10.0], "bonds_at_the_saddle": "C–O 1.86 Å", "log10_prefactor": 12.8}]}, "the_precursor_alone": {"about": "One dose and purge of the precursor on the clean face at 400 °C, in rev-vdW-DF2's simulation.", "gases_given_off_less_taken_up_per_nm2": {"CO(g)": 460, "RhCl(CO)2(g)": -220, "Cl2(g)": 110, "[RhCl(CO)2]2(g)": -4.0, "Cl(g)": 0.0063}, "left_on_each_nm2": {"Cl*": 7.1}, "doubt": "For its gases to leave at 400 °C, the model's crowding has to weaken their binding: Cl2's by at least 2.1 eV. On a real face they may stay, or react in another way.", "one_of_its_routes": "RhCl(CO)2(g) → Rh(s) + 1/2 Cl2(g) + 2 CO(g)", "steps": [{"step": "RhCl(CO)2(g) → RhCl(CO)2*", "rev-vdW-DF2": [-3.58, 0.0, -1.6, 0.5, 2.0], "r²SCAN+rVV10": [-4.14, 0.0, -2.8, -0.5, 1.1], "optB88-vdW": [-3.53, 0.0, -1.8, 0.4, 1.8], "RPBE": [-1.92, 0.0, 1.5, 3.0, 3.6]}, {"step": "RhCl(CO)2* → RhCl(CO)* + CO*", "values": "as above"}, {"step": "RhCl(CO)* → RhCl* + CO*", "values": "as above"}, {"step": "RhCl* → Rh* + Cl*", "values": "as above"}, {"step": "CO* → CO(g)", "times": "2", "values": "as above"}, {"step": "2 Cl* → Cl2(g)", "times": "1/2", "note": "No minimum was found for Cl2*, whose pieces stand for it.", "rev-vdW-DF2": [4.38, 4.38, -30.0, -22.0, -16.4], "r²SCAN+rVV10": [5.01, 5.01, -36.7, -27.6, -21.2], "optB88-vdW": [4.31, 4.31, -29.2, -21.4, -15.9], "RPBE": [3.31, 3.31, -18.7, -12.7, -8.5], "log10_prefactor": 16.4}, {"step": "Rh* → Rh(s)", "values": "as above"}]}, "by_thermodynamics": {"about": "Each reactant's most favourable overall reaction by itself or with the film, whatever its rate, among the calculated solids and this network's gases, by rev-vdW-DF2's free energy at 300 °C.", "[RhCl(CO)2]2": {"reaction": "[RhCl(CO)2]2(g) → 2 Rh(s) + 2 C(s) + 2 CO2(g) + Cl2(g)", "electronic energy, and free energy at 200, 300 and 400 °C with each gas at 1 bar, in eV": {"rev-vdW-DF2": [-0.03, -0.9, -1.07, -1.24], "r²SCAN+rVV10": [0.23, -0.64, -0.81, -0.98], "optB88-vdW": [0.19, -0.68, -0.85, -1.02], "RPBE": [0.94, 0.07, -0.1, -0.27]}, "agreement": "The functionals agree on the sign at 300 °C, where they differ by up to 0.97 eV, or 137% of its mean size."}, "N2H4": {"reaction": "N2H4(g) → 2 H2(g) + N2(g)", "electronic energy, and free energy at 200, 300 and 400 °C with each gas at 1 bar, in eV": {"rev-vdW-DF2": [-0.21, -1.88, -2.13, -2.38], "r²SCAN+rVV10": [-0.06, -1.73, -1.98, -2.23], "optB88-vdW": [-0.34, -2.0, -2.25, -2.51], "RPBE": [-0.4, -2.07, -2.32, -2.57]}, "agreement": "The functionals agree on the sign at 300 °C, where they differ by up to 0.34 eV, or 16% of its mean size."}}, "decomposition_in_the_gas": {"method": "Single points in Gaussian bases in our DFT code, on PBE0-D3(BJ) structures, for the single steps that a search with the learned potential OrbMol-v2 found likeliest. Saddles have transition-state theory's rates, and bonds that break without one a ceiling, from rejoining at every collision. The rates are for 10 Pa of the vapour in 100 Pa of N2, and are forward ones alone, so less is lost where the products rejoin. Surfaces, chains and routes of several steps aren't counted, and can be far faster. Against 5 measured rates of silanes' and aluminium alkyls' eliminations at high pressure, the rates were off by a mean factor of 18.1 in ωB97M-V, 19.8 in PBE0-D3(BJ) and 86.0 in r²SCAN-D4. As free-energy barriers, in ωB97M-V, 8 differences between them of over 0.2 eV (0.68 on average) were 29% off, and 100% had the right sign. So ωB97M-V missed our pass mark (tenfold, with differences under 50% off and 85% right in sign). No transition metal's rate was checked, nor the slowing at low pressure. These rates aren't in the simulation.", "[RhCl(CO)2]2": {"fastest_at_400_°C": "Rh2Cl2(CO)4 → Rh2Cl2(CO)3 + CO", "log10 of a ceiling on the calculated channels' forward rate per second at 200, 300 and 400 °C": {"ωB97M-V": [-3.2, 0.6, 3.3], "PBE0-D3(BJ)": [-6.4, -2.0, 1.1], "r²SCAN-D4": [-8.6, -3.8, -0.5], "ωB97M(2)": [-6.1, -1.8, 1.2]}, "notes_on_the_results": {"doubts": ["The splitting of Rh2Cl2(CO)4 isn't counted as decomposition. In ωB97M-V, under 0.1% of the formula units in 10 Pa are single RhCl(CO)2 at 100 °C, and 0.156% at 400 °C. The total lacks their reactions with each other, and the oligomers' own channels, but for a neutral ligand's loss."]}}, "N2H4": {"fastest_at_400_°C": "N2H4 → 2 NH2", "doubts": ["The total lacks N2H4 → NHNH + H2, which has no rate but may be faster."], "log10 of a ceiling on the calculated channels' forward rate per second at 200, 300 and 400 °C": {"ωB97M-V": [-16.7, -11.6, -8.0], "PBE0-D3(BJ)": [-16.1, -11.1, -7.6], "r²SCAN-D4": [-13.5, -9.0, -5.9], "ωB97M(2)": [-16.8, -11.7, -8.1], "CCSD(T)": [-15.6, -10.7, -7.3]}}}}, "simulated_growth": {"about": "Simulated every 25 °C. Growth is the metal's atoms a nm² in the last cycle, and counts from 0.15. It's unlimited, as in chemical vapour deposition, if it's over 30 or if a dose of the precursor by itself still deposits over a quarter as much after 200 to 1,900 s of it, on the shared steps, which lack any traps or routes that this cycle's add. That deposit may then still be changing, by tenfold or more. What one reactant deposits otherwise is named at about that share, and etching is a net loss of the metal. Such rates assume an endless supply of gas. Self-limited growth needn't be saturated, since the cycle may clear the residues that stop a reactant by itself. A window is where growth is self-limited, the metal's share of the deposit is within 9 at.% of the film's, the precursor doesn't go on depositing with its residues, and no foreign solid is named. One is named only if it's favoured at the end of every dose (in unlimited growth, of the precursor's), among the elements and the incomplete set of compounds, nearly all binary, that were calculated. The face also has to hold over one atom a nm² of each of its foreign elements, even if only in whole ligands, so a solid may be favoured within a window too. Of several, the one that gains most for each of its atoms is named, though another may be more stable. All four functionals put every checked deposition from a halide, a carbonyl or RuO4 too far uphill, by about half of its enthalpy's mean size, so a lack of growth, or etching, may be false even where they agree.", "doubt": "The precursor's carbon has no sink in the model's main runs, so any that stays shuts the face, and limits the growth by assumption. A lack of deposition by the precursor alone, or a window's upper end, is therefore no sign that it's stable. In the other limit, if its carbon can also become graphite with no barrier, which may be too easy, the precursor alone first goes on depositing at 250 °C in rev-vdW-DF2. Only bare C atoms and chains become graphite, so any other fragments can jam the face, and delay that by over 100 K. RhCl3 (which is assumed to be as volatile as RhI3) leaves as fast as its vapour pressure in the model allows at 475 to 650 °C in rev-vdW-DF2; 550 to 650 °C in r²SCAN+rVV10; 525 to 650 °C in optB88-vdW. That rate is an upper bound, and the pressure can be several powers of ten off, so any etching, onset or end of growth there is unsure. At 150 °C in rev-vdW-DF2; 175 °C in r²SCAN+rVV10; 175 °C in optB88-vdW the face grows under a layer of RhCl3*, whose volatility is assumed and whose size is rough, so that growth may be false.", "rev-vdW-DF2": {"°C": [100, 150, 200, 250, 300, 350, 400], "Rh in a cycle": [0, 0.25, 1.5, 3.5, 6.5, 32, 230], "Rh from the precursor alone, with no sink for its carbon": [0.021, 0, 0.0092, 0.24, 3.5, 29, 220], "Rh from the precursor alone, if its residues can form solids, and its carbon graphite, with no barrier": [0.021, 0, 0.0092, 0.24, 3.5, 29, 220], "still_changing_in_the_last_cycle": "100 °C", "C left in broken ligands by its first dose": [0, 0, 0, 0, 0, 0, 0], "at_125_°C_where_the_cycles_give_no_growth": {"left_on_each_nm2": {"N*": 7.9, "Cl*": 0.58, "NH*": 0.058}, "most_limiting_step": "Cl* + H* → HCl*, in the dose and purge of N2H4. Its barrier on the bare face is 1.52 eV. Made ten times faster both ways, it raises the growth a few cycles later from 0.036 to 0.19, the most of 17 tried that pile up no residue. Over the last 20 of 200 more cycles the mean growth is 0.18 with that haste, and 0.036 without."}}, "r²SCAN+rVV10": {"outcomes": {"50 to 150 °C": "no growth of Rh", "175 to 325 °C": "self-limited growth", "350 to 650 °C": "unlimited growth"}, "°C": [100, 150, 200, 250, 300, 350, 400], "Rh in a cycle": [0, 0.038, 1.0, 2.2, 3.9, 5.5, 17], "Rh from the precursor alone, with no sink for its carbon": [0.019, 0, 0, 0.009, 0.17, 2.2, 15], "Rh from the precursor alone, if its residues can form solids, and its carbon graphite, with no barrier": [0.019, 0, 0, 0.009, 0.17, 2.2, 15], "still_changing_in_the_last_cycle": "125 °C", "earlier_cycles_that_did_grow_where_the_last_doesn't,_if_ten_or_more": {"150 °C": 11}, "C left in broken ligands by its first dose": [0, 0, 0, 0, 0, 0, 0], "at_150_°C_where_the_cycles_give_no_growth": {"left_on_each_nm2": {"N*": 7.5, "H*": 1.1, "Cl*": 0.57}, "most_limiting_step": "Cl* + H* → HCl*, in the dose and purge of [RhCl(CO)2]2. Its barrier on the bare face is 1.73 eV. Made ten times faster both ways, it raises the growth a few cycles later from 0.038 to 0.24, the most of 14 tried that pile up no residue. Over the last 20 of 200 more cycles the mean growth is 0.26 with that haste, and 0.038 without."}}, "optB88-vdW": {"outcomes": {"50 to 150 °C": "no growth of Rh", "175 to 275 °C": "self-limited growth", "300 to 650 °C": "unlimited growth"}, "°C": [100, 150, 200, 250, 300, 350, 400], "Rh in a cycle": [0, 0.077, 1.2, 3.0, 5.8, 24, 170], "Rh from the precursor alone, with no sink for its carbon": [0, 0, 0.006, 0.18, 2.6, 22, 160], "Rh from the precursor alone, if its residues can form solids, and its carbon graphite, with no barrier": [0, 0, 0.006, 0.18, 2.6, 22, 160], "C left in broken ligands by its first dose": [0, 0, 0, 0, 0, 0, 0], "at_150_°C_where_the_cycles_give_no_growth": {"left_on_each_nm2": {"N*": 8.0, "Cl*": 0.73}, "most_limiting_step": "Cl* + H* → HCl*, in the dose and purge of N2H4. Its barrier on the bare face is 1.44 eV. Made ten times faster both ways, it raises the growth a few cycles later from 0.077 to 0.25, the most of 18 tried that pile up no residue. Over the last 20 of 200 more cycles the mean growth is 0.25 with that haste, and 0.077 without."}}, "RPBE": {"outcomes": {"50 to 125 °C": "no growth of Rh", "150 to 650 °C": "unlimited growth"}, "°C": [100, 150, 200, 250, 300, 350, 400], "Rh in a cycle": [0.0065, 0.19, 6.6, 89, 540, 1700, 2500], "Rh from the precursor alone, with no sink for its carbon": [0.0086, 0.23, 6.5, 89, 540, 1700, 2500], "Rh from the precursor alone, if its residues can form solids, and its carbon graphite, with no barrier": [0.0086, 0.23, 6.5, 89, 540, 1700, 2500], "still_changing_in_the_last_cycle": "50 °C", "C left in broken ligands by its first dose": [0, 0, 0, 0, 0, 0, 0], "at_125_°C_where_the_cycles_give_no_growth": {"left_on_each_nm2": {"N*": 6.0, "Cl*": 4.4, "RhCl3*": 1.1}, "most_limiting_step": "RhCl3* → RhCl3(g), in the dose and purge of N2H4. Its barrier on the bare face is 3.10 eV. Made ten times faster both ways, it raises the growth a few cycles later from 0.042 to 0.08, the most of 5 tried that pile up no residue. Over the last 20 of 200 more cycles the mean growth is 0.073 with that haste, and 0.041 without. The gas's vapour pressure may be what limits it."}}, "rev-vdW-DF2, if every adsorbate crowds every other": {"50 to 200 °C": "no growth of Rh", "225 to 275 °C": "self-limited growth", "300 to 650 °C": "unlimited growth"}, "rev-vdW-DF2, if a metal atom can join or leave the film with one halogen, as at a kink": {"50 to 100 °C": "no growth of Rh", "125 to 225 °C": "self-limited growth", "250 to 650 °C": "unlimited growth"}}, "one_simulated_cycle": {"about": "Cycle 4 of rev-vdW-DF2's simulation at 225 °C, on each nm². Only the largest amounts are given.", "doses": [{"dose": "[RhCl(CO)2]2", "gases_given_off_less_taken_up": {"CO(g)": 4.8, "[RhCl(CO)2]2(g)": -1.1, "RhCl(CO)2(g)": -0.14, "Cl2(g)": 0.029, "N2(g)": 0.02}, "left_after_its_purge": {"N*": 7.9, "RhCl3*": 2.3, "Cl*": 1.3}}, {"dose": "N2H4", "gases_given_off_less_taken_up": {"H2(g)": 21, "N2H4(g)": -15, "NHNH(g)": 8.5, "N2(g)": 6.9, "HCl(g)": 2.3}, "left_after_its_purge": {"N*": 7.9, "Cl*": 5.9}}]}, "simulated_window_up_to_400_°C": {"rev-vdW-DF2": "150 to 275 °C", "r²SCAN+rVV10": "175 to 325 °C", "optB88-vdW": "175 to 275 °C", "RPBE": "none", "agreement": "The functionals disagree on whether there is one.", "rev-vdW-DF2, if every adsorbate crowds every other": "225 to 275 °C", "rev-vdW-DF2, if the steps whose tops weren't found have no barrier": "150 to 275 °C", "rev-vdW-DF2, if a metal atom can join or leave the film with one halogen, as at a kink": "125 to 225 °C", "what the precursor's own deposition leaves of each window if its carbon can also become graphite with no barrier": {"rev-vdW-DF2": "150 to 275 °C", "r²SCAN+rVV10": "175 to 325 °C", "optB88-vdW": "175 to 275 °C"}}}